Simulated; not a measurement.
{"formula": "Cu2PtSi", "space_group": "Imm2", "property": "optical response and colour of a metal", "method": {"name": "r²SCAN", "program": "dft", "known_error": "In our tests on 21 metals, its reflectance near 633 nm missed the measured one by 4 percentage points in the median, but by 19 to 28 in copper, TiN and AuAl₂, and in an earlier test by 38 in VN."}, "notes": ["The spectrum is that of independent particles, without local fields or spin–orbit coupling. The free electrons' damping isn't calculated, but taken as 0.1 eV. The transitions between bands are smeared by 0.1 eV, and their lifetimes, which would smooth peaks and dips, are left out.", "A reflectance is a flat surface's at normal incidence, and the colour is that of its mirror reflection in daylight. They and ε are means over polarisations. The film is free-standing and has that mean ε, and the sunlight is AM1.5G. The sphere is far smaller than the wavelength, and a value for a range is a mean over photon energy.", "r²SCAN puts the filled d bands of Cu too high, so any transitions from them begin too low, in a true metal by some tenths of an eV.", "The lowest plasmon is taken as the first energy at which ε₁ rises through zero with an ε₂ under 2, or under 5 if that zero is sharp. The strongest peak of energy loss can lie far higher. Over 8 eV ε₁ often grazes zero, so the plasmon can be many eV wide, and another zero could have counted. Its energy hasn't been tested against measurement."], "structure": {"cell": {"a": 3.663, "b": 3.745, "c": 7.36}, "sites": [["Cu", "2a", 0, 0, 0], ["Cu", "2b", 0, 0.5, 0.2407], ["Pt", "2a", 0, 0, 0.485], ["Si", "2b", 0, 0.5, 0.741]], "relaxed_in": "r²SCAN", "starting_structure": "a calculated one from the Alexandria database"}, "values": {"unscreened_plasma_energy_of_free_electrons_eV": 5.89, "least_unscreened_plasma_energy_over_polarisations_eV": 5.76, "polarisation_of_plasmon_and_onset": "none, as they are those of the mean ε", "lowest_plasmon_eV": 18.29, "interband_onset_eV": null, "reflectance_percent": {"450 nm": 49, "550 nm": 56, "633 nm": 61, "650 nm": 61}, "permittivity_at_633_nm": {"ε1": -6.7, "ε2": 21}, "interband_ε2": {"0.5 eV": 17, "0.75 eV": 31, "1 eV": 43, "1.25 eV": 25, "1.5 eV": 19, "2 eV": 19, "3 eV": 11, "5 eV": 7.3}, "plasmonic_quality_−ε1/ε2_at_633_nm": 0.32, "colour_CIELAB": {"L*": 80, "a*": 1, "b*": 7, "C*": 7}, "sunlight_absorbed_by_an_opaque_piece_percent": 38, "daylight_through_a_10_nm_film_percent": 26, "width_of_hyperbolic_range_eV": 0.0, "absorption_of_a_small_sphere_in_water_um2_per_um3": {"400 to 700 nm": 19, "700 to 1350 nm": 5.1}, "mean_interband_ε2_from_800_to_2500_nm": 29}, "ground_state": {"method": "r²SCAN", "program": "dft", "energy_above_hull_meV_per_atom": 81, "magnetic_order": "none"}, "notes_on_the_results": {"notes": ["The free electrons' plasma energy is 5.89 eV (5.8 along a, 5.8 along b and 6.1 along c). The mean ε₁ first rises through zero at 3.29 eV, but with an ε₂ of 10 that is too damped to count as a plasmon. The lowest zero that is sharp, or has little loss, is the plasmon at 18.29 eV.", "Up to 8 eV, the mean ε₂ of the transitions between bands has local peaks of 43 at 1.0 eV, 25 at 1.7 eV and 8.3 at 6.0 eV. It is already over 1 at 0.3 eV, the lowest energy that is looked at, so no onset is given. A clear window, in which it stays under 1 just above the plasmon, is looked for only where the plasmon lies under 5 eV.", "At 633 nm, depending on the polarisation, it reflects 59% along a, 58% along b and 66% along c, a contrast of 8 points.", "The absorption of a small sphere of it in water has no strong, clear peak between 0.5 and 5 eV, but rises to 47 μm² per μm³ by 5 eV. The sphere's plasmon needs ε₁ near −3.5 and a small ε₂.", "From 6.30 eV to 7.07 eV, ε₁ is negative for one polarisation and positive for another, and that is the widest of several such stretches. But to count as hyperbolic it has to be larger in size than ε₂ in both, and no such range is 0.05 eV wide. Within that stretch it comes nearest at 6.88 eV, where ε is 0.30 + 7.6i along a, 0.67 + 7.7i along b and −0.67 + 7.6i along c."]}, "run_times": {"this_property": ["r²SCAN single point with independent-particle optics (4 atoms, 1,152 k-points, 288-point k-mesh for the optics, 53 bands, k·p interpolation between the k-points): 57 s on 4 vCPUs (AMD EPYC)."]}}